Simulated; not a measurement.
{"formula": "Cd2Si(P2O7)2", "space_group": "C2/c", "property": "electric field gradients and quadrupole couplings", "method": {"name": "r²SCAN", "program": "dft", "known_error": "In our tests on 74 crystals, 83 quadrupole couplings of various elements lay typically 10% from the measured ones, and within 25% four times in five, though small ones can be far off."}, "notes": ["The gradients are for atoms at rest. Vzz is the tensor's principal value of largest size. A coupling is the size of eQVzz/h, for the isotope's tabulated quadrupole moment Q (Stone, IAEA, INDC(NDS)-0833, 2021). A site's number counts its element's sites in the structure's order.", "The remaining notes are on the crystal's structure and ground state.", "The gap in r²SCAN is typically 20 to 30% too narrow, by our tests."], "caution": "Some of these results are doubtful; see the notes after them.", "structure": {"cell": {"a": 17.321, "b": 5.171, "c": 12.545, "beta": 103.38}, "sites": [["Cd", "8f", 0.2446, 0.1561, 0.1317], ["Si", "4e", 0, 0.8588, 0.25], ["P", "8f", 0.118, 0.3543, 0.6295], ["P", "8f", 0.1314, 0.1746, 0.4139], ["O", "8f", 0.0415, 0.3237, 0.6751], ["O", "8f", 0.0636, 0.04, 0.3285], ["O", "8f", 0.089, 0.2114, 0.5139], ["O", "8f", 0.1323, 0.3663, 0.1146], ["O", "8f", 0.1476, 0.431, 0.3704], ["O", "8f", 0.1863, 0.1993, 0.6974], ["O", "8f", 0.2, 0.0086, 0.9508]], "relaxed_in": "r²SCAN", "starting_structure": "a calculated one from the Materials Project"}, "values": {"sites": {"Cd": {"Vzz_1e21_V_per_m2": -8.48, "asymmetry": 0.12}, "Si": {"Vzz_1e21_V_per_m2": -1.08, "asymmetry": 0.8}, "P1": {"Vzz_1e21_V_per_m2": -5.99, "asymmetry": 0.56}, "P2": {"Vzz_1e21_V_per_m2": -6.63, "asymmetry": 0.5}, "O1": {"Vzz_1e21_V_per_m2": 12.5, "asymmetry": 0.23, "Vzz_axis": "at 14° to its shortest bond (to P)", "isotope": "17O", "quadrupole_coupling_size_MHz": 7.73, "highest_NQR_line_MHz": 2.3}, "O2": {"Vzz_1e21_V_per_m2": 13.4, "asymmetry": 0.07, "Vzz_axis": "along its bonds to P and Si", "isotope": "17O", "quadrupole_coupling_size_MHz": 8.32, "highest_NQR_line_MHz": 2.49}, "O3": {"Vzz_1e21_V_per_m2": 13.5, "asymmetry": 0.51, "Vzz_axis": "at 24° to its shortest bond (to P)", "isotope": "17O", "quadrupole_coupling_size_MHz": 8.35, "highest_NQR_line_MHz": 2.39}, "O4": {"Vzz_1e21_V_per_m2": 8.79, "asymmetry": 0.27, "Vzz_axis": "towards a neighbouring P", "isotope": "17O", "quadrupole_coupling_size_MHz": 5.44, "highest_NQR_line_MHz": 1.61}, "O5": {"Vzz_1e21_V_per_m2": 9.03, "asymmetry": 0.14, "Vzz_axis": "towards a neighbouring P", "isotope": "17O", "quadrupole_coupling_size_MHz": 5.59, "highest_NQR_line_MHz": 1.67}, "O6": {"Vzz_1e21_V_per_m2": 8.76, "asymmetry": 0.57, "Vzz_axis": "towards a neighbouring P", "isotope": "17O", "quadrupole_coupling_size_MHz": 5.42, "highest_NQR_line_MHz": 1.54}, "O7": {"Vzz_1e21_V_per_m2": 9.09, "asymmetry": 0.53, "Vzz_axis": "towards a neighbouring P", "isotope": "17O", "quadrupole_coupling_size_MHz": 5.63, "highest_NQR_line_MHz": 1.61}}}, "ground_state": {"method": "r²SCAN", "program": "dft", "energy_above_hull_meV_per_atom": 4, "magnetic_order": "none"}, "notes_on_the_results": {"notes": ["By Löwdin's projections, O1's p orbital along the axis of Vzz holds 1.53 electrons, and the two across it 1.82 each on average; O2's p orbital along the axis of Vzz holds 1.53 electrons, and the two across it 1.83 each on average; O3's p orbital along the axis of Vzz holds 1.48 electrons, and the two across it 1.81 each on average. These counts move charge from anions to cations, so they compare only between sites with like neighbours, and to about 0.03 electron. In our tests such counts followed large changes of a gradient, but not always those of about 10%.", "Where the asymmetry is near 1, Vzz's sign and axis say little.", "The remaining notes are on the crystal's structure and ground state.", "Learned potentials relaxed some other structures of this formula and put them higher, and DFT didn't calculate them, so one may still be lower."]}, "run_times": {"this_property": ["r²SCAN single point with electric field gradients (42 atoms, 80 k-points): 20 s on 16 vCPUs (AMD EPYC).", "r²SCAN single point (42 atoms, 80 k-points): 28 s on 16 vCPUs (AMD EPYC).", "Together these used 13 vCPU-minutes."]}}